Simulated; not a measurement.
{"formula": "Mg2CdZnSe4", "space_group": "I-42m", "property": "point defect", "of": {"defect": "Al on Mg's site"}, "method": {"name": "r²SCAN+rVV10 supercell at one k-point, searched from several starting structures in PBEsol, corrected for its size, and set against HSE06's band edges", "program": "VASP 6.6.1, with our DFT code for the band edges and the permittivity, and pydefect 0.10.1 for the correction", "known_error": "Twenty donors' levels were 0.15 eV from measured ones on average, but the seven deeper than 0.1 eV were 0.4 off and the worst 1.4; formation energies were 0.5 eV off for Schottky and Frenkel pairs, nearly all in halides, and a like calculation of neutral oxygen vacancies was 0.8 eV off."}, "notes": ["Charges from +1 to −1 were calculated, in a supercell of 48 atoms whose images lie 11.0 Å apart. There, at one mean-value k-point, away from Γ, VASP relaxed eleven defect structures with PBEsol, and then, with r²SCAN+rVV10, the best at each charge that the defect held. A relaxation stops, often at its first step in the second functional, once it is predicted to gain under 4 meV more in the first or 8 meV in the second, and that gain is counted. One that runs out of steps may have up to 50 meV left. The size correction (after Kumagai and Oba) uses a static permittivity of 7.9 to 8.1 by axis.", "The remaining notes are on the crystal's structure and ground state.", "The gap in r²SCAN+rVV10 is typically 20 to 30% too narrow, by our tests."], "caution": "Some of these results are doubtful; see the notes after them.", "values": {"host_band_gap_eV": 2.71, "stable_charges": [1, 0], "transition_levels": [{"charges": "+1/0", "above_valence_band_eV": 2.68, "below_conduction_band_eV": 0.04, "kind": "shallow donor"}], "formation_energy_with_fermi_level_at_valence_band_top_eV": {"+1": -1.79, "0": 0.89}, "formation_energy_with_fermi_level_in_mid_gap_eV": -0.43, "growth_for_these_energies": {"favours_the_defect": "most", "chemical_potentials_from_elements_at_0_K_eV": {"Al": -0.44, "Mg": -1.49}, "in_equilibrium_with": ["the phases into which the crystal would decompose, in its place", "elemental Cd", "solid CdSe from the Materials Project", "solid MgSe from the Materials Project", "solid CdAl₂Se₄ from the Materials Project"]}}, "structure": {"cell": {"a": 5.918, "c": 11.706}, "sites": [["Mg", "4d", 0, 0.5, 0.25], ["Cd", "2a", 0, 0, 0], ["Zn", "2b", 0, 0, 0.5], ["Se", "8i", 0.2359, 0.2359, 0.3755]], "relaxed_in": "r²SCAN+rVV10", "starting_structure": "a calculated one from the Alexandria database"}, "ground_state": {"method": "r²SCAN+rVV10", "program": "our DFT code", "energy_above_hull_meV_per_atom": 20, "magnetic_order": "none"}, "notes_on_the_results": {"notes": ["Aligned by the mean electrostatic potential, HSE06's valence-band top lies 0.32 eV below r²SCAN+rVV10's, and its conduction-band bottom 0.17 eV above r²SCAN+rVV10's, whose gap is 2.22 eV with the supercell's settings. Unless it is said below, a deep level stays put while those edges move, so its depth changes by that edge's shift.", "The level (+1/0) is shallow: no deeper state of its electron was found by a search that began in PBEsol, and a hydrogen-like model with a calculated band mass of 0.18 free-electron masses binds it by roughly 0.038 eV.", "At a charge of +1, it has 4 Se at 2.42 Å, where Mg had 4 Se at 2.56 Å.", "These energies put the crystal 20 meV per atom above its competing phases of other formulas, which is within the functional's error, so it is taken as level with them, which narrows the chemical potentials' range or fixes them.", "With the Fermi level at the valence-band top, the formation energy is 4.59 eV at a charge of −1. By these runs that charge is never stable, and in a larger cell the defect may not keep it.", "With the Fermi level less than 1.79 eV above the valence-band top its energy is below zero, so it would form until it had pushed the Fermi level back.", "Only the nearest neighbours are listed, so longer bonds may be left out. HSE06 often makes so wide a gap too narrow, by a few tenths of an eV or, in the widest, by over 2 eV, so levels may lie further from one edge or both than is given, and one just inside the true gap may be missed. The edges' error also passes into the formation energies of charged states, and of those with a shallow or localised carrier."]}, "run_times": {"this_property": ["Our DFT code, r²SCAN single point, 2 runs (8 atoms): 6 s (75 k-points) and 11 s (200 k-points) on 4 vCPUs.", "Our DFT code, r²SCAN single point with band energies, 3 runs (8 atoms): from 5 s (75 k-points, bands at 3 k-points) to 17 s (75 k-points, bands at 49 k-points) on 4 vCPUs, summing to 30 s.", "Our DFT code, HSE06 single point (8 atoms, 75 k-points): 55 s on 16 vCPUs (AMD EPYC).", "Our DFT code, r²SCAN DFPT Γ-point phonons, permittivity and Born charges with their ground state (8 atoms, 75 k-points, further k-points of its own for the field's response): 23 s on 16 vCPUs (AMD EPYC).", "pydefect, finite-size charge corrections, 10 runs: 3 s each on 4 vCPUs (AMD EPYC), summing to 30 s.", "Its runs, timed or not, include those on the perfect crystal, and any on an element, but not those behind its hull of competing phases."]}}